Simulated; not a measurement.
{"formula": "Fe4O5", "space_group": "Cmc2_1", "property": "relaxed structure and ground state", "method": {"name": "optB88-vdW", "program": "VASP 6.6.1", "in_general": "The crystal is relaxed with density functional theory in VASP, a plane-wave PAW code, using optB88-vdW, a nonlocal van der Waals functional, with spin. DFT starts from a learned potential's guess (PET-MAD or PET-OMat) where that lies near the starting structure, and from the starting structure too where the guess goes far. A few collinear magnetic orders are tried wherever a moment survives, and the relaxation keeps the starting symmetry unless such an order lowers it. All this is at 0 K, for perfectly ordered crystals, without zero-point energy, spin–orbit coupling or a Hubbard U. VASP gives the energies, forces and stresses, and our own optimiser moves the atoms and the cell, with the stress corrected for the finite cutoff.", "caveats": ["This functional's exchange is a GGA's, which makes a magnetic insulator's gap far too narrow, or closes it. In our test rev-vdW-DF2 gave NiCl₂ 1.0 eV, where HSE06 gave 4.2.", "The ground state's runs didn't search the filling of the open d or f shell, so a state of lower energy, perhaps with a gap, may have been missed."]}, "notes": ["This functional's exchange is a GGA's, which makes a magnetic insulator's gap far too narrow, or closes it. In our test rev-vdW-DF2 gave NiCl₂ 1.0 eV, where HSE06 gave 4.2."], "caution": "Some of these results are doubtful; see the notes after them.", "structure": {"cell": {"a": 2.814, "b": 9.918, "c": 12.629}, "sites": [["Fe", "4a", 0, 0.0034, 0], ["Fe", "4a", 0, 0.2362, 0.1298], ["Fe", "4a", 0, 0.2505, 0.871], ["Fe", "4a", 0, 0.4913, 0.251], ["O", "4a", 0, 0.1271, 0.3011], ["O", "4a", 0, 0.1537, 0.7149], ["O", "4a", 0, 0.3459, 0.0022], ["O", "4a", 0, 0.3999, 0.3999], ["O", "4a", 0, 0.4183, 0.6133]], "relaxed_in": "optB88-vdW", "starting_structure": "a measured one from the Crystallography Open Database", "before_relaxation": {"space_group": "Cmcm", "cell": {"a": 2.896, "b": 9.822, "c": 12.581}, "sites": [["Fe", "4a", 0, 0, 0], ["Fe", "4c", 0, 0.4925, 0.25], ["Fe", "8f", 0, 0.2657, 0.616], ["O", "4c", 0, 0.8236, 0.25], ["O", "8f", 0, 0.0894, 0.1423], ["O", "8f", 0, 0.354, 0.0374]]}}, "values": {"volume_Å3_per_atom": 9.79, "density_g_per_cm3": 5.72, "formation_energy_eV_per_atom": -1.329, "band_gap_eV": 0.0, "magnetic_order": "antiferromagnetic", "net_spin_moment_μB_per_formula_unit": 0.0, "largest_atomic_spin_moment_μB": 3.39}, "measured": ["Measured at an unlisted temperature, in space group Cmcm: a = 2.896 Å, b = 9.822 Å and c = 12.581 Å (Guignard and Crichton, Mineralogical Magazine 78, 361, 2014; COD 9017651). The relaxed volume is 1.5% smaller. The relaxed crystal is less symmetric than the measured one: its cell's shape differs by strains of up to 2.4%, and its atoms are displaced by up to 0.22 Å."], "notes_on_the_results": {"notes": ["Relaxed Fe₄O₅: space group Cmc2_1, 18 atoms in the primitive cell, 9.79 Å³ per atom, 5.72 g/cm³", "The crystal began in space group Cmcm with 18 atoms in the primitive cell, and lost some of that symmetry.", "Neighbours: Fe1 has 7 O (6 at 2.10 to 2.15 and 1 at 2.83 Å) and 3 Fe (2 at 2.81 and 1 at 2.83 Å) [1 more O at 3.13 Å]. Fe2 has 6 O (5 at 1.94 to 2.09 and 1 at 2.42 Å) and 3 Fe (2 at 2.81 and 1 at 2.83 Å) [FeO₆ octahedron, uneven bonds, angles 76 to 109°]. Fe3 and Fe4 have 6 O at 1.91 to 2.19 Å [FeO₆ octahedron, uneven bonds, angles 81 to 102°]. O1 has 6 Fe (4 at 2.05 to 2.06, 1 at 2.42 and 1 at 2.83 Å). O2, O4 and O5 have 5 Fe at 1.96 to 2.19 Å. O3 has 4 Fe (1 at 1.91, 1 at 1.94 and 2 at 2.10 Å).", "Formation energy: −1.329 eV per atom, from ferromagnetic bcc Fe (space group Im-3m) and O₂ molecules.", "Magnetism: antiferromagnetic, with no net moment. Spins are parallel out to 2.83 Å, and opposed in all of the Fe1–Fe3 pairs at 2.94 Å and in all of the Fe2–Fe4 pairs at 2.96 Å. The pairs that O bridges at over 140° are Fe–O–Fe at 3.99 Å (140°), all parallel; and Fe–O–Fe at 4.08 Å (151 to 172°), all opposed. The moments within atomic spheres, whose radii are about 0.4 of each atom's shortest bond and so grow with it, are Fe4 ±3.33, Fe1 ±3.39, Fe3 ±3.29, Fe2 ±3.27, O3 ±0.09, O4 ±0.04, O5 ±0.16 μB.", "This is the lowest state found from 54 collinear starts. On the structure relaxed from parallel spins, rougher runs with fewer k-points give the states these energies in meV per Fe, by the share of Fe–Fe pairs that are opposed: 2/3 at 2.84 Å, none at 2.89 Å, all at 4.02 Å, all at 4.06 Å, all at 6.44 Å and 5/12 at 6.48 Å, −146; this order (1/6 at 2.84 Å, all at 2.89 Å, half at 4.02 Å, all at 4.06 Å, none at 6.44 Å and 1/6 at 6.48 Å), −145; 1/6 at 2.84 Å, all at 2.89 Å, half at 4.02 Å, all at 4.06 Å, none at 6.44 Å and 1/12 at 6.48 Å, −145; 1/4 at 2.84 Å, 3/4 at 2.89 Å, 3/4 at 4.02 Å, 3/4 at 4.06 Å, half at 6.44 Å and 1/6 at 6.48 Å, −136; parallel, 0. With each relaxed and with the full k-points, this state lies 197 meV per Fe below parallel spins. The order that is lowest in the list ends 8.6 meV per Fe above this one. The list leaves out further states, from −135 up.", "By our own fit to the orders' energies, the couplings compete. So a non-collinear order, which this search leaves out, may be lower on the undistorted crystal, although this order's distortion can make up for that.", "Band gap (optB88-vdW): none, so it is a metal. The density of states at the Fermi level, averaged over about 0.1 eV, is 0.37 per eV per atom."], "on_the_method": {"caveats": ["By our own fit to the orders' energies, the couplings compete. So a non-collinear order, which this search leaves out, may be lower on the undistorted crystal, although this order's distortion can make up for that."]}}, "run_times": {"this_calculation": ["VASP, optB88-vdW single point, 61 runs: from 79 s (18 atoms, 96 k-points, light settings) to 59 min (36 atoms, 162 k-points, spin-polarised) on 32 vCPUs, summing to 6.5 h.", "The learned potential PET-OMat, finite-difference Hessian to precondition DFT's relaxation, 9 runs: from 11 s to 17 s (both of those: 18 atoms) on 4 vCPUs (AMD EPYC), summing to 2.1 min.", "VASP, optB88-vdW relaxation, 8 runs (spin-polarised): from 24 min (18 atoms, 324 k-points, 4 steps) to 94 min (36 atoms, 60 k-points, 8 steps) on 32 vCPUs, summing to 7.7 h.", "VASP, optB88-vdW relaxation, unconverged (18 atoms, 225 k-points, spin-polarised, 26 steps): 7.9 h on 32 vCPUs (AMD EPYC).", "VASP, optB88-vdW single point with band energies (18 atoms, 324 k-points, bands at 217 k-points, spin-polarised): 27 min on 32 vCPUs (AMD EPYC).", "Together these used 723 vCPU-hours."]}}